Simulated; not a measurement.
{"formula": "Ba2La2Sb2O", "space_group": "I4/mmm", "property": "optical response and colour of a metal", "method": {"name": "r²SCAN+rVV10", "program": "dft", "known_error": "In our tests on 21 metals, its reflectance near 633 nm missed the measured one by 4 percentage points in the median, but by 19 to 28 in copper, TiN and AuAl₂, and in an earlier test by 38 in VN."}, "notes": ["The spectrum is that of independent particles, without local fields or spin–orbit coupling. The free electrons' damping isn't calculated, but taken as 0.1 eV. The transitions between bands are smeared by 0.1 eV, and their lifetimes, which would smooth peaks and dips, are left out.", "A reflectance is a flat surface's at normal incidence, and the colour is that of its mirror reflection in daylight. They and ε are means over polarisations. The film is free-standing and has that mean ε, and the sunlight is AM1.5G. The sphere is far smaller than the wavelength, and a value for a range is a mean over photon energy. The dip is the lowest clear local minimum from 390 to 750 nm, and its place is only rough.", "These are the figures of the magnetic order that is given, and can change much with that order. The plasma energy and colour can be far off if the moments are false. r²SCAN+rVV10 misplaces the f levels of La, so the transitions from or to them are unreliable.", "The lowest plasmon is taken as the first energy at which ε₁ rises through zero with an ε₂ under 2, or under 5 if that zero is sharp. The strongest peak of energy loss can lie far higher. Over 8 eV ε₁ often grazes zero, so the plasmon can be many eV wide, and another zero could have counted. Its energy hasn't been tested against measurement."], "caution": "The crystal's structure or ground state is in some doubt; see the notes after the results.", "values": {"unscreened_plasma_energy_of_free_electrons_eV": 2.3, "least_unscreened_plasma_energy_over_polarisations_eV": 1.11, "polarisation_of_plasmon_and_onset": "across c", "lowest_plasmon_eV": 10.41, "interband_onset_eV": null, "reflectance_percent": {"450 nm": 34, "550 nm": 35, "633 nm": 27, "650 nm": 26}, "permittivity_at_633_nm": {"ε1": 8.0, "ε2": 4.4}, "dip_in_reflectance": {"wavelength_nm": 400, "reflectance_percent": 31}, "interband_ε2": {"0.5 eV": 21, "0.75 eV": 12, "1 eV": 5.6, "1.25 eV": 4.0, "1.5 eV": 5.5, "2 eV": 4.4, "3 eV": 7.8, "5 eV": 6.5}, "colour_CIELAB": {"L*": 65, "a*": -9, "b*": -1, "C*": 9}, "sunlight_absorbed_by_an_opaque_piece_percent": 67, "daylight_through_a_10_nm_film_percent": 45, "width_of_hyperbolic_range_eV": 0.0, "absorption_of_a_small_sphere_in_water_um2_per_um3": {"400 to 700 nm": 12, "700 to 1350 nm": 9.1}, "mean_interband_ε2_from_800_to_2500_nm": 8.3}, "structure": {"cell": {"a": 4.927, "c": 18.624}, "sites": [["Ba", "4e", 0, 0, 0.1758], ["La", "4c", 0, 0.5, 0], ["Sb", "4e", 0, 0, 0.3712], ["O", "2a", 0, 0, 0]], "relaxed_in": "r²SCAN+rVV10", "starting_structure": "a guess, made by putting other elements into another crystal's structure, and relaxing or resizing it with learned potentials"}, "ground_state": {"method": "r²SCAN+rVV10", "program": "dft", "energy_above_hull_meV_per_atom": 18, "magnetic_order": "ferromagnetic", "kind_of_order_is_decided_in_this_method": false}, "notes_on_the_results": {"notes": ["The free electrons' plasma energy is 2.30 eV (2.7 across c and 1.1 along c). The plasmon is given for light polarised across c, where the crystal conducts best. That polarisation's ε₁ first rises through zero at 1.12 eV, but with an ε₂ of 5.4 that is too damped to count as a plasmon. The lowest zero that is sharp, or has little loss, is the plasmon at 10.41 eV.", "Up to 8 eV, the mean ε₂ of the transitions between bands has local peaks of 11 at 2.4 eV and 9.8 at 3.5 eV. For light polarised across c, the ε₂ of the transitions between bands is already over 1 at 0.3 eV, the lowest energy that is looked at, so no onset is given. A clear window, in which it stays under 1 just above the plasmon, is looked for only where the plasmon lies under 5 eV.", "Between 0.5 and 5 eV, a small sphere of it in water absorbs with its most prominent peak at 1.03 eV, where its cross-section for each volume is 13 μm² per μm³ and ε is −1.8 + 6.4i for the polarisation that absorbs most. By 5 eV that cross-section has risen further, to 49. The sphere's plasmon needs ε₁ near −3.5 and a small ε₂.", "From 0.3 eV, the lowest energy that is looked at, to 1.12 eV, ε₁ is negative for one polarisation and positive for another, and that is the widest of several such stretches. But to count as hyperbolic it has to be larger in size than ε₂ in both, and no such range is 0.05 eV wide. Within that stretch it comes nearest at 0.94 eV, where ε is −4.0 + 7.4i across c and 3.0 + 5.9i along c.", "The remaining notes are on the crystal's structure and ground state.", "DFT often gives a metal weak moments that the real one lacks, so this one's may not be real."]}, "run_times": {"this_property": ["r²SCAN+rVV10 single point with independent-particle optics (7 atoms, 392 k-points, 95 empty bands, spin-polarised): 17 min on 16 vCPUs (AMD EPYC)."]}}